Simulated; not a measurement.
{"formula": "PrHAt2", "space_group": "R3m", "property": "relaxed structure and formation energy", "method": {"name": "r²SCAN+rVV10", "program": "our DFT code", "known_error": "On layered crystals in our tests, it missed measured formation enthalpies by 0.08 eV per atom and volumes by 1.9% on average."}, "notes": ["DFT took every step of the relaxation. No distortion of lower symmetry was looked for, except any that an order of spins or orbitals brings, so the crystal may be unstable against one.", "The values with spin–orbit coupling rest on a further run, with no atom moved. All the others leave it out. In our tests on six compounds, our DFT code and VASP differed by 0.01 eV per atom on average in the coupling's effect on the formation energy.", "The hull is built from a list of measured and predicted phases of these elements, in the same method. Most of those were relaxed by a learned potential and then loosely by DFT, which in a few left the potential's cell as it was.", "The formation energy leaves out zero-point energy, which matters with so much hydrogen.", "A label such as At1 counts that element's sites, in the structure's order.", "Our list of phases has no other structure of this formula, so none was compared.", "Nearly all the compounds of At from which the hull is built are copies of like elements' compounds, so a missing competing phase is likelier than usual.", "Pr is calculated as trivalent, with its 4f electrons held in the core, so their moment and levels are left out. Its PAW file is pslibrary's, regenerated with an added f projector that was set by agreement with VASP.", "Astatine has no stable isotope, so this crystal is radioactive.", "The gap in r²SCAN+rVV10 is usually too narrow, but the 4f levels that are left out, above all Pr's and Tb's, can really lie inside a wide gap, and make the real one narrower still.", "With spin–orbit coupling a gap in r²SCAN+rVV10 is usually too narrow, so it needn't be nearer the real one than the gap without.", "Its values with spin–orbit coupling are our DFT code's without it, plus the changes that VASP finds in r²SCAN, since our DFT code can't add it with our PAW files that hold 4f electrons in the core."], "values": {"formation_energy_eV_per_atom": -1.252, "energy_above_hull_meV_per_atom": 0, "band_gap_eV": 2.82, "gap_is_direct": false, "least_direct_gap_eV": 3.13, "density_g_per_cm3": 7.61, "volume_Å3_per_atom": 30.65, "magnetic_order_without_4f_moments": "none", "formation_energy_with_spin_orbit_eV_per_atom": -1.158, "band_gap_with_spin_orbit_eV": 2.19, "least_direct_gap_with_spin_orbit_eV": 2.49, "dimensions_of_bonding": 2, "is_polar": true, "nearest_neighbours_Å": {"Pr–H": 2.42, "Pr–At": 3.32}, "neighbours": {"Pr": "3 H at 2.42 Å and 6 At at 3.32 Å [PrH₃At₆ tricapped trigonal prism]", "H": "3 Pr at 2.42 Å", "At1": "3 Pr at 3.32 Å", "At2": "3 Pr at 3.32 Å"}, "lowest_mixture_of_other_formulas": [{"formula": "PrAt3", "space_group": "Cmcm", "share_of_atoms": 0.667, "formation_energy_eV_per_atom": -1.397, "structure_is_by_analogy": true}, {"formula": "PrH3", "space_group": "P6_3cm", "share_of_atoms": 0.333, "formation_energy_eV_per_atom": -0.667, "structure_is_by_analogy": true}], "energy_above_that_mixture_meV_per_atom": -98}, "structure": {"cell": {"a": 4.199, "c": 24.085}, "sites": [["Pr", "3a", 0, 0, 0], ["H", "3a", 0, 0, 0.3333], ["At", "3a", 0, 0, 0.5723], ["At", "3a", 0, 0, 0.7609]], "relaxed_in": "r²SCAN+rVV10", "before_relaxation": {"source": "a guess, made by putting other elements into another crystal's structure, with its cell estimated from like compounds, by learned potentials and a fit to DFT's volumes", "space_group": "R3m", "cell": {"a": 4.266, "c": 25.274}, "sites": [["Pr", "3a", 0, 0, 0], ["H", "3a", 0, 0, 0.3333], ["At", "3a", 0, 0, 0.5793], ["At", "3a", 0, 0, 0.754]]}}, "notes_on_the_results": {"notes": ["Through its 3 H, Pr shares corners with 6 Pr (Pr–H–Pr 120°). That count leaves out At.", "The strongest bonds, judged by their lengths, form layers, and the shortest contact between those is At–At at 4.25 Å.", "The formation energy is relative to double hcp Pr, H₂ molecules and solid At₂ (a calculated form, as the solid has never been made).", "The relaxed crystal is itself among the listed phases, one built by analogy with a form of PrHI₂.", "Holding 4f in the core leaves false steps in formation energy from one lanthanide to the next. The energy above the hull mostly cancels these steps. A frozen 4f shell overstates the lanthanides' contraction. In our r²SCAN tests against measured cells, insulators' volumes were typically 2% too large with Pr or Nd and 1 to 2% too small with Dy to Tm, against 0.5% too large with Y, La or Lu. Spin–orbit coupling, left out unless a result names it, is strong in At. In our r²SCAN tests it raised four astatides' formation energies by 0.2 eV per At atom, lowered KAtF₄'s by as much, and narrowed the astatides' gaps by up to 0.9 eV.", "No moments survive from a start with parallel spins.", "The band gap is indirect, from the zone-boundary point k = (0, 0, 1.5) to a point near k = (0.14, 0.12, 0). The least direct gap lies at the zone-boundary point k = (0, 0, 1.5). Here k is in the reciprocal axes of the conventional cell.", "In VASP's r²SCAN, the gap with spin–orbit coupling is 2.24 eV, against 2.88 eV without it. Its band edges weren't searched for again with spin–orbit coupling, so its gap with that may be too wide."]}, "run_times": {"relaxation_and_ground_state": ["Our DFT code, r²SCAN+rVV10 single point (4 atoms, 81 k-points, spin-polarised): 32 s on 4 vCPUs (Intel Xeon).", "Our DFT code, r²SCAN+rVV10 relaxation, 2 runs (4 atoms): 28 s (392 k-points, 4 steps) and 99 s (81 k-points, 26 steps) on 4 vCPUs (AMD EPYC).", "Our DFT code, r²SCAN+rVV10 single point with band energies, 4 runs (4 atoms, 100 k-points): from 17 s (bands at 15 k-points) to 20 s (bands at 25 k-points) on 4 vCPUs (Intel Xeon), summing to 76 s."]}}